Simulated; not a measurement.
{"property": "adsorption energy beyond DFT", "adsorbate": "CF2", "adsorbate_name": "difluorocarbene", "adsorbate_formula": "CF2", "surface": "amorphous SiO₂ with 4.1 OH per nm²", "series": ["Adsorption of CFx on amorphous SiO₂ with 4.1 OH per nm², changing the number of F", "Adsorption of CF2 on hydroxylated amorphous oxides, changing the oxide", "Adsorption of CF2 on hydroxylated SiO₂, changing its form and face", "Adsorption of CF2 on the metals, nitrides and oxides that meet in selective deposition, changing the surface", "Adsorption of CF2 on amorphous SiO₂, changing how the surface is ended"], "definition": "The energy of the slab with one adsorbate, less those of the relaxed clean slab and the free adsorbate, so that a negative one means binding. It has no zero-point, thermal or spin–orbit term.", "slab": "The slab was cut from a glass that the learned potential PET-MAD-S 1.6 quenched from the melt, and that r²SCAN+rVV10 relaxed to zero stress. Its lower part is held, and the cut bonds there are capped with H or OH. That potential chose which silanols to condense, and annealed the top, and r²SCAN+rVV10 then chose among several forms. Its cell has 60 O, 29 Si and 12 H, and one adsorbate on one side, which is 0.69 per nm².", "structures": "A value beyond DFT is from single points on r²SCAN+rVV10's lattice and structures, and not at its own minimum. The structure with the adsorbate is the lowest found in which it stays whole, from poses that learned potentials proposed. No atom of it is within bonding distance of the surface, and it has no ordinary hydrogen bond.", "methods": {"RPA": "Exact exchange and the RPA's correlation on PBEsol's orbitals, with PAW, cutoffs of 570 eV for the orbitals and 200 eV for the response, and the DFT code's own corrections for that cutoff and for the mesh. It takes the whole slab, without spin, in a cell 22 Å high, with the Γ point, and the free adsorbate in a box. rSE adds renormalised single excitations.", "CCSD(T)-corrected": "The slab's value in RPA+rSE, plus CCSD(T)'s less RPA+rSE's on the slab's atoms that lie round the adsorbate, which are cut alike from the clean slab. With H on their 15 cut bonds they make a cluster of 2 separate pieces, H16O9Si7 and H2O. CCSD(T) is MP2, extrapolated from triple- and quadruple-zeta sets with half of the counterpoise correction, plus its difference from MP2 in the smaller set, with frozen cores, frozen natural orbitals and a tolerance of 1 meV. The sets are correlation-consistent, with diffuse functions on F and O. The cluster's RPA is extrapolated like its MP2, and its functionals take the larger set.", "the functionals": "Plane-wave PAW DFT, with a dipole correction and Gaussian smearing of 0.01 eV, extrapolated to none. r²SCAN+rVV10 relaxed the slabs at a cutoff of 570 eV with the Γ point. rev-vdW-DF2, RPBE-D3, HSE06-D3 and ωB97M-V are self-consistent single points on those structures, at 510 eV (570 for ωB97M-V). D3 is the dftd3 library's, with zero damping for RPBE and Becke–Johnson damping for HSE06. The free adsorbate is in a box, at Γ. The DFT code's cutoffs are the middle of a smooth edge, and its single points have its search for lower electronic states. The slab's runs have no spin, and that with the adsorbate was tested for a magnetic state."}, "known_errors": {"beyond DFT": "This sort of face and adsorbate is unchecked against measurements. Against 14 measured energies of small molecules on hydroxylated silica, CCSD(T)-corrected erred by 0.43 eV (79%) on average, nearly all by binding too strongly, which missed our marks; r²SCAN+rVV10 erred by 0.51 eV (95%) in the same cases. All but one set a powder against the best site of one patch of glass, which is a hollow or a strained Si. In tests of convergence alone, a finer mesh or a higher response cutoff moved the RPA by 0.01 eV (1%) on average. A larger cluster moved the corrected value by 0.01 eV (1%). It also keeps the difference between RPA+rSE in plane waves and in Gaussians, which was 0.02 eV (2%) on average and 0.09 eV at most.", "the functionals": "Against 14 measured energies of small molecules on hydroxylated silica, r²SCAN+rVV10 failed our check. It missed them by 0.51 eV on average (95% of their mean), mostly binding too strongly, and changes between like cases by 0.30 eV (326%). The other methods' errors in the energies were 83% in rev-vdW-DF2, 78% in RPBE-D3, 101% in HSE06-D3 and 93% in ωB97M-V. All but one of those cases set a powder against the best site of a small patch of glass, which has deep hollows and strained Si. They leave out additions across a Si–O bond, by a rule made after the first results. On quartz, the one crystal, r²SCAN+rVV10's error was 5%. None of those adsorbates had F. In 76 adsorptions of molecules on silicon and, less often, its oxide and nitride, mostly weak ones, the mean differences from our values corrected to CCSD(T) were 8% (0.05 eV) for r²SCAN+rVV10, 10% for rev-vdW-DF2, 12% for ωB97M-V, 15% for RPBE-D3 and 17% for HSE06-D3. In 70 random cases, two searches that were at least as thorough as this one differed by over 0.05 eV in five (by up to 1.2 eV, or about 50%), and in a sixth only one of them found a minimum with the molecule whole. So a lower structure is missed in a few per cent or more. In 25 cases, 1.3 to 2 times the area moved the energy by 0.02 eV on average (1%), and 0.19 at most. In 27 cases on nine crystalline faces, a slab half as thick again moved it by 0.01 eV on average (1%) and 0.08 at most, but on rutile TiO₂(110) the thickness moved it by up to 0.3 eV (12%). "}, "notes": ["This is one patch of 1.5 nm² of one glass, whose sites differ from each other and from other patches'. It has strained small rings, and hollows about 5 Å deep.", "The energies here count from a higher, metastable form.", "In r²SCAN+rVV10 the search also met a lower product of a reaction, so the whole adsorbate is at best metastable."], "adsorption_energy_eV": {"CCSD(T)-corrected": -0.44, "RPA+rSE": -0.46, "RPA": -0.34, "r²SCAN+rVV10": -0.56, "rev-vdW-DF2": -0.5, "RPBE-D3": -0.43, "HSE06-D3": -0.52, "ωB97M-V": -0.48}, "agreement": "All the methods agree on the sign.", "by_how_much_each_binds_more_than_that_CCSD(T)_value_percent": {"RPA+rSE": 5, "RPA": -23, "r²SCAN+rVV10": 27, "rev-vdW-DF2": 14, "RPBE-D3": -2, "HSE06-D3": 18, "ωB97M-V": 9}, "parts_of_RPA+rSE_eV": {"without_correlation": 0.1, "RPA_correlation": -0.44, "single_excitations": -0.12}, "the_cluster": {"adsorption_energy_on_it_alone_eV": {"r²SCAN+rVV10": -0.47, "ωB97M-V": -0.39, "Hartree–Fock": -0.04, "MP2": -0.38, "RPA": -0.26, "RPA+rSE": -0.38, "CCSD(T)": -0.36}, "the_slab's_CCSD(T)_value_with_r²SCAN+rVV10_in_place_of_RPA+rSE_eV": -0.44, "whole_counterpoise_correction_of_extrapolated_MP2_eV": 0.021, "largest_T1_diagnostic": 0.017, "structure": {"about": "In Å, with z along the outward normal. The cluster's last 15 H are its caps.", "adsorbate": ["C 0.00 0.00 0.00", "F 0.69 -0.63 -0.89", "F 0.33 -0.51 1.14"], "cluster": ["O -1.24 0.19 -4.41", "Si 0.38 0.22 -4.30", "Si -2.51 -0.72 -4.05", "Si 1.09 -2.81 -3.82", "O 1.03 -1.18 -3.76", "O -0.40 -3.35 -3.59", "O 0.77 1.48 -3.31", "O 2.02 -3.51 -2.69", "Si 0.26 3.03 -3.22", "O -2.23 -1.26 -2.56", "Si 2.63 -4.86 -2.00", "O -1.26 3.05 -2.63", "Si -2.68 -2.39 -1.50", "Si -1.78 3.49 -1.13", "O -1.72 -2.13 -0.20", "H -1.92 -2.60 0.61", "O -4.59 2.01 -0.34", "H -3.67 1.85 -0.06", "O -1.87 2.21 -0.15", "H -1.20 1.48 -0.15", "H 0.85 0.49 -5.68", "H -2.61 -1.88 -4.97", "H -3.79 0.02 -4.17", "H 1.53 -3.27 -5.16", "H -0.98 -4.07 -3.33", "H 0.47 3.63 -4.56", "H 0.97 3.99 -2.34", "H 3.18 -5.79 -3.02", "H 1.64 -5.57 -1.16", "H 3.74 -4.48 -1.10", "H -2.44 -3.76 -2.02", "H -4.11 -2.17 -1.18", "H -3.15 4.06 -1.21", "H -0.87 4.54 -0.60", "H -4.67 2.81 -0.87"]}}, "run_times": ["r²SCAN+rVV10 and ωB97M-V on capped clusters or the free adsorbate, in a quadruple-zeta basis, in the DFT code (38 atoms): 9 s on one H200.", "r²SCAN+rVV10 and ωB97M-V on capped clusters or the free adsorbate, in a quadruple-zeta basis, in the DFT code (3 atoms): 4 s on 16 vCPUs (AMD EPYC).", "MP2 on capped clusters or the adsorbate, in triple- and quadruple-zeta bases, in the DFT code (38 atoms): 91 s on one H200.", "MP2 on capped clusters or the adsorbate, in triple- and quadruple-zeta bases, in the DFT code (3 atoms): 4 s on 16 vCPUs (AMD EPYC).", "the RPA on PBEsol's orbitals, for capped clusters or the adsorbate, in triple- and quadruple-zeta bases, in the DFT code (38 atoms): 71 s on one H200.", "the RPA on PBEsol's orbitals, for capped clusters or the adsorbate, in triple- and quadruple-zeta bases, in the DFT code (3 atoms): 4 s on 16 vCPUs (AMD EPYC).", "CCSD(T) on capped clusters or the free adsorbate, in a triple-zeta basis, in the DFT code (38 atoms): 26 s on one H200.", "CCSD(T) on capped clusters or the free adsorbate, in a triple-zeta basis, in the DFT code (3 atoms): 3 s on 16 vCPUs (AMD EPYC).", "the RPA on PBEsol's orbitals, in the DFT code, 3 runs (3 to 104 atoms): 18 to 69 s each on one H200."]}